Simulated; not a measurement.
{"formula": "SrGeTeO6", "space_group": "P312", "property": "vacancy", "of": {"defect": "Ge vacancy", "charge": 0}, "method": {"name": "r²SCAN supercell, relaxed in a fixed cell", "program": "dft", "known_error": "In 25 pure metals the vacancy's energy was 0.3 eV from the measured one on average and up to 1.1 eV off, and five vacancies other than O's in compounds with a gap were 0.2 to 1.1 eV too low; no alloy or metallic compound was checked, and of magnetic compounds only two oxides, whose O vacancies were 0.3 and 0.9 eV too high."}, "notes": ["Those differ slightly, which adds to the error of any difference between the runs, and can by itself fail a check.", "It is in a supercell of 72 atoms that repeats every 10.2 Å.", "In the compound the chemical potential of Ge is at most its element's, and wherever it is lower, the vacancy costs less by as much.", "Only the neutral defect was calculated, though in a crystal with a gap a charged one may cost less.", "The values leave out spin–orbit coupling.", "The remaining notes are on the crystal's structure and ground state.", "The gap in r²SCAN is typically 20 to 30% too narrow, by our tests."], "caution": "Some of these results are doubtful; see the notes after them.", "structure": {"cell": {"a": 5.079, "c": 5.442}, "sites": [["Sr", "1a", 0, 0, 0], ["Ge", "1d", "1/3", "2/3", 0.5], ["Te", "1f", "2/3", "1/3", 0.5], ["O", "6l", 0.004, 0.3823, 0.6977]], "relaxed_in": "r²SCAN", "starting_structure": "a measured one from the Crystallography Open Database"}, "values": {"formation_energy_with_its_atom_put_in_its_element_eV": 10.46, "element_as": "Ge (space group Fd-3m)", "change_of_net_moment_muB": 0.0}, "ground_state": {"method": "r²SCAN", "program": "dft", "energy_above_hull_meV_per_atom": 0, "magnetic_order": "none"}, "notes_on_the_results": {"notes": ["With no atom moved, it would take 14.16 eV in a run without spin, and perhaps far less with spin.", "Relaxing moves the nearest atoms: 6 O by between 0.88 Å inwards and 0.22 Å outwards. That counts only the distance from the site, and the whole move is up to 1.60 Å. The distances that shorten by 0.4 Å or more, to under 3.6 Å, are 2 O–O from 2.72 to 1.44 Å, 1 O–Sr from 3.55 to 3.07 Å, 1 O–Sr from 4.72 to 3.40 Å, 1 O–Te from 3.66 to 3.02 Å, 1 O–Te from 4.42 to 3.05 Å, 1 O–O from 3.79 to 2.80 Å and 1 more, which may include new bonds.", "The crystal's gap in r²SCAN is 4.00 eV, and the vacancy leaves 8.0 electrons in it, about 0.5 eV above the valence band, and 2.0 electrons in it, about 1.0 eV above the valence band. Its empty levels lie down to about 0.2 eV under the conduction band, and further filled levels lie up to about 0.1 eV above the valence band.", "A learned potential (PET-OMat) gave DFT its first guess. It also pushed the atoms around this vacancy to look for other minima, and the lowest that it reached in that way led DFT to a higher form. Seven further starting structures for DFT had a new bond or two between the vacancy's anions, or one anion moved into the empty site. One of the first kind gave the lowest form. Also relaxed: the same site from a pushed guess, 0.31 eV higher (its largest move is O's 0.83 Å, its shortest new contact is O–O at 1.30 Å and its highest filled level lies about 0.5 eV above the valence band); the same site from a starting structure with bonded anions, 1.59 eV higher (its largest move is O's 0.49 Å, its shortest new contact is O–O at 1.57 Å and its highest filled level lies about 0.7 eV above the valence band); the same site from the undistorted crystal, 1.67 eV higher (its largest move is O's 0.16 Å and its highest filled level lies about 0.7 eV above the valence band); the same site from a starting structure with bonded anions, 1.76 eV higher; the same site from a starting structure with bonded anions, 2.04 eV higher; the same site from a starting structure with bonded anions, 2.42 eV higher."]}, "run_times": {"this_property": ["The learned potential PET-OMat, relaxations of a supercell with a vacancy (71 atoms, 1 defect position): 79 s on 16 vCPUs (AMD EPYC).", "r²SCAN relaxation in a fixed cell, 15 runs (2×2×2 k-mesh): from 26 s (71 atoms, 8 steps) to 85 s (71 atoms, spin-polarised, 12 steps) on 16 vCPUs, summing to 13 min.", "r²SCAN single point, 23 runs (71 atoms): from 19 s (2×2×2 k-mesh, spin-polarised) to 57 s (3×3×3 k-mesh) on 16 vCPUs (AMD EPYC), summing to 13 min.", "r²SCAN single point (71 atoms, 2×2×2 k-mesh): 20 s on 4 vCPUs (AMD EPYC).", "r²SCAN single point, 4 runs (71 atoms, 2×2×2 k-mesh, spin-polarised): 2.9 to 3.6 min each on 16 vCPUs (AMD EPYC), summing to 13 min.", "r²SCAN single point, 2 runs (71 atoms, 2×2×2 k-mesh, spin-polarised): 13 min each on 32 vCPUs (AMD EPYC).", "r²SCAN single point (9 atoms, 6×6×6 k-mesh): 10 s on 4 vCPUs (Intel Xeon Platinum 8488C).", "Together these used 24 vCPU-hours.", "Its runs, timed or not, include those on the perfect crystal, but not any shared ones behind its element's energy."]}}